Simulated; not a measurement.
{"formula": "Y3P2", "space_group": "Pnma", "property": "electric field gradients and quadrupole couplings", "method": {"name": "r²SCAN", "program": "dft", "known_error": "These runs use the DFT code's usual PAW data, as the ground state did."}, "notes": ["The gradients are for atoms at rest. Vzz is the tensor's principal value of largest size. A site's number counts its element's sites in the structure's order.", "The gradients are those of the magnetic state, whose order, uneven filling of the orbitals or slight distortion can give a site a gradient or an asymmetry that the structure's symmetry forbids. Where it makes a site's atoms differ, the largest is given."], "caution": "Some of these results are doubtful; see the notes after them.", "values": {"sites": {"Y1": {"Vzz_1e21_V_per_m2": 3.91, "asymmetry": 0.32}, "Y2": {"Vzz_1e21_V_per_m2": 2.91, "asymmetry": 0.39}, "Y3": {"Vzz_1e21_V_per_m2": 2.48, "asymmetry": 0.52}, "P1": {"Vzz_1e21_V_per_m2": 2.51, "asymmetry": 0.07, "Vzz_axis": "at 74° to its shortest bond (to Y)"}, "P2": {"Vzz_1e21_V_per_m2": 1.19, "asymmetry": 0.85, "Vzz_axis": "towards a neighbouring Y"}}}, "structure": {"cell": {"a": 10.926, "b": 3.963, "c": 10.853}, "sites": [["Y", "4c", 0.047, 0.25, 0.1326], ["Y", "4c", 0.2218, 0.25, 0.8044], ["Y", "4c", 0.3768, 0.25, 0.0621], ["P", "4c", 0.3134, 0.25, 0.4983], ["P", "4c", 0.4893, 0.25, 0.8195]], "relaxed_in": "r²SCAN", "starting_structure": "a guess, made by putting other elements into another crystal's structure, and relaxing or resizing it with learned potentials"}, "ground_state": {"method": "r²SCAN", "program": "dft", "energy_above_hull_meV_per_atom": 72, "magnetic_order": "antiferromagnetic"}, "notes_on_the_results": {"notes": ["At Y1, Y2 and Y3, a coarser mesh of k-points may change the gradient by up to a quarter, or by 0.04 × 10²¹ V/m² where it is small.", "Where the asymmetry is near 1, Vzz's sign and axis say little.", "The remaining notes are on the crystal's structure and ground state.", "Only some starts reach its moments, and DFT often gives such a metal moments that the real one lacks, so this one's may not be real."]}, "run_times": {"this_property": ["r²SCAN single point with electric field gradients (20 atoms, 400 k-points, spin-polarised): 3.9 min on 16 vCPUs (Intel Xeon).", "r²SCAN single point with electric field gradients on a coarser k-mesh as a check (20 atoms, 216 k-points, spin-polarised): 2.8 min on 16 vCPUs (Intel Xeon).", "Together these used 1.8 vCPU-hours."]}}